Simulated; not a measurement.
{"property": "hyperfine couplings of a paramagnetic defect, as ESR and ENDOR would see them", "host": "polar orthorhombic HfO₂", "formula": "HfO2", "defect": "Lu on a site of Hf", "symbol": "Lu_Hf", "charge": 1, "spin_S": "1", "method": "Every coupling is calculated by DFT, and not measured, in the plane-wave PAW program VASP 6.6.1 (a patched build), with the tensors as in Szász, Hornos, Marsman and Gali (Phys. Rev. B 88, 075202). Each is under its method's name: the screened hybrid HSE06; DD-PBE0, an unscreened hybrid with a share of 1/ε∞ = 0.212 of exact exchange (with ε∞ from r²SCAN in our DFT code); the meta-GGA r²SCAN; or the GGA PBEsol. With less exact exchange a trapped carrier tends to spread further. The cell has 144 sites, on r²SCAN's lattice from our DFT code, with the Γ point alone, a cutoff of 400 eV and the PAW files Hf_sv, Lu and O. The starting structure and the spin came from an earlier search over sites, shapes and spins, in r²SCAN and HSE06 in our DFT code. HSE06 relaxed it at that spin, aiming at forces under 0.05 eV/Å. Each method was then made self-consistent at that one structure and spin, from HSE06's orbitals. The contact term includes VASP's perturbative term for the core's polarisation at O, which VASP finds with a GGA's potential in every method. It leaves out the frozen core's polarisation at Hf and Lu. No quadrupole coupling is given for Lu and Hf, as the field gradient there depends too much on the PAW file or on spin–orbit coupling. No zero-field splitting is given, since this method can't give one for spins on heavier atoms or on separate anions. The calculation is scalar-relativistic, with no spin–orbit coupling, and so has no g shift and no orbital term. It has no vibrations either. Nuclear spins, moments and abundances are from EasySpin's table, after Stone (IAEA INDC(NDS)-0658 and 0650).", "lab_check": "For nuclei other than transition-metal guests' own, the method passed its check against 73 measured couplings of 45 centres: HSE06's median error in a coupling's size was 7%, with 65 within 30%. DD-PBE0's was 7%, r²SCAN's 10% and PBEsol's 19%. HSE06's median error in 16 measured quadrupole couplings' sizes was 8%, and 58 of 71 centres had the point group of their source's model. Signs weren't checked, and many of the measured values were read from abstracts or from others' tables. Another 8 measured centres have no finished calculation.", "known_error": "In tests in HSE06 on a few centres, the largest coupling of the atom with the most spin changed by up to 7% in a cell twice as large (5 centres, in SiC, AlN, Si₃N₄ and HfO₂), by up to 3% with a higher cutoff and finer grids (9 centres), and by under 1% when relaxed further (10). In the first two of those tests, weaker couplings changed by up to 11% and 6%. All of those were at the Γ point. For five more centres in smaller cells of InGaZnO₄, In₂O₃ and ZnO, three of them at a mean-value point, the higher cutoff and finer grids changed none by over 4%. In narrower gaps the spin reaches further, and the errors are larger: for Se⁺ in Si, in PBEsol, 512 sites on a mesh changed the nearest Si's coupling by about 20%, and a weaker one by over a factor of two. Each PAW file was tested on a few small radicals or free ions, against all-electron X2C in PySCF in the same functional, with the coupling's operator by our own code. Each isotope below has VASP's error in a for the worst test with s-like spin, and for the worst with pure p or d spin, whose a comes from polarisation alone, where there was such a test. Those errors are percentages of the all-electron HSE06 value, and a positive one lies on the side away from zero. With p or d spin, much of r²SCAN's and PBEsol's difference from HSE06 in a is this error in the core's treatment, so b and the atoms' spins compare the functionals more fairly. The field gradients weren't tested in that way. Quadrupole couplings of B, Zn, Ga, Ge and In may be somewhat off. Searching 61 defects again, with three times the random moves, found a lower state at 7 of their 183 stable charges (4%).", "definitions": "Couplings are for H = S·A·I, with the state's whole spin S, and include the sign of the isotope's magnetic moment. The isotropic part a is the contact term. The axial part b is half of the dipolar principal value of largest size, so an axial tensor has a + 2b along its axis and a − b across it. At g = 2, 28.0 MHz splits a line by 1 mT. Vzz is the electric field gradient's principal value of largest size, and η is |Vxx − Vyy|/|Vzz|. In the methods other than HSE06, b and Vzz are from the principal values whose axes lie nearest to HSE06's. An atom's spin is the net spin, in electrons, of all the space that is nearer to it than to any other atom, so a vacancy's is shared among its neighbours. The parts by angular momentum are those within its PAW sphere, which misses much of a diffuse orbital and can take in some of a neighbour's. Places are in Å from the defect's middle. They and the axes are in the Cartesian frame of the primitive cell below. A small v is a vacancy.", "notes": ["The search met a lower state, at this charge or another, in which the host had rearranged further or another defect had formed. That state wasn't taken as a start.", "In the search for starts this host's cell held electrons even around isovalent Zr, so a weakly held electron may be partly the host's own."], "structure_in_HSE06": {"in_words": "One Lu lies on a 7-fold site of Hf, with 7 O at 2.13 to 2.39 Å.", "atoms_as_element_x_y_z_spin": ["Lu 0.00 0.00 0.00 0.00", "O 0.84 1.82 -0.72 0.01", "O 1.40 -0.99 1.34 0.01", "O -1.16 -1.38 -1.29 0.00", "O 1.60 -1.02 -1.27 0.00", "O -1.28 -1.35 1.34 0.00", "O -0.72 1.16 1.91 0.64", "O -1.98 1.10 -0.77 0.40", "O -3.01 1.70 1.85 0.29", "O -4.26 1.66 -0.66 0.55"]}, "spin_on_all_atoms_by_element": {"HSE06": {"Hf": -0.08, "Lu": 0.01, "O": 2.07}, "DD-PBE0": {"Hf": -0.07, "Lu": 0.01, "O": 2.07}, "r²SCAN": {"Hf": -0.08, "Lu": 0.01, "O": 2.06}, "PBEsol": {"Hf": -0.06, "Lu": 0.02, "O": 2.04}}, "isotopes": {"¹⁷⁵Lu": {"I": "7/2", "γ/2π_MHz/T": 4.862, "Q_barn": 3.49, "natural_abundance_percent": 97.41, "tests_on_radicals": {"with pure d spin": "none", "with s-like spin": {"all_electron_a_in_HSE06_MHz": 5765, "VASP's_error_percent": {"HSE06": 9, "r²SCAN": 11, "PBEsol": 10}}, "VASP's_error_in_b_in_HSE06_percent": 13}}, "¹⁷O": {"I": "5/2", "γ/2π_MHz/T": -5.774, "Q_barn": -0.0256, "natural_abundance_percent": 0.038, "tests_on_radicals": {"with s-like spin": {"all_electron_a_in_HSE06_MHz": -275, "VASP's_error_percent": {"HSE06": 3, "r²SCAN": 15, "PBEsol": 6}}, "with pure p spin": {"all_electron_a_in_HSE06_MHz": -58.8, "VASP's_error_percent": {"HSE06": 5, "r²SCAN": 69, "PBEsol": 19}}, "VASP's_error_in_b_in_HSE06_percent": 2}}, "¹⁷⁷Hf": {"I": "7/2", "γ/2π_MHz/T": 1.728, "Q_barn": 3.37, "natural_abundance_percent": 18.6, "tests_on_radicals": {"with pure d spin": "none", "with s-like spin": {"all_electron_a_in_HSE06_MHz": 511, "VASP's_error_percent": {"HSE06": 10, "r²SCAN": 10, "PBEsol": 12}}, "VASP's_error_in_b_in_HSE06_percent": -7}}}, "about_the_shells": "No symmetry was imposed on the runs. The approximate point group has those of the crystal's operations that keep the nearby atoms within 0.07 Å (0.2 Å in a flexible network, if its bonds match), and the main spins and their couplings within 15%, in HSE06 or on a mesh if one was run. Spins and tensors are averaged over it, since the supercell and its k-point often have less symmetry than the defect. Where they split like nuclei by more than that, the group found is too low. A shell is the nuclei of one element that lie about as far from the defect's middle and whose principal values match within about 5% of the largest, by symmetry or by chance. Its values are their mean, and its place, neighbours and axis are those of one of them. Only the defect's own atoms, those with the most spin and the most strongly coupled are given, and none that lies nearly as close to the defect's image in the next cell. The values are for one frozen structure, whose spin can be gathered on fewer atoms than ESR finds. A real centre that hops or tunnels between like distortions shows their average, and one on another of the host's sites may differ.", "approximate_point_group": "C1", "shells": [{"nucleus": "¹⁷⁵Lu", "count": 1, "role": "the defect's own", "place_Å": "0.00 0.00 0.00", "from_the_nearest_atom_with_the_most_spin_Å": 2.35, "neighbours": "7 O at 2.13 to 2.39 Å", "spin_on_each_atom": {"HSE06": 0.005, "DD-PBE0": 0.006, "r²SCAN": 0.015, "PBEsol": 0.019}, "spin_in_its_sphere_in_HSE06": {"s": -0.001, "p": 0.002, "d": -0.001, "f": 0.006}, "isotropic_a_MHz": {"HSE06": -6.62, "DD-PBE0": -6.77, "r²SCAN": -3.91, "PBEsol": -7.14}, "axial_b_MHz": {"HSE06": 3.76, "DD-PBE0": 3.87, "r²SCAN": 5.13, "PBEsol": 5.16}, "principal_values_in_HSE06_MHz": [-12.4, -8.39, 0.91], "axis_of_b_in_HSE06": "0.78 -0.36 0.51"}, {"nucleus": "¹⁷O", "count": 1, "role": "the one with the most spin in HSE06", "place_Å": "-0.72 1.16 1.91", "neighbours": "2 Hf at 2.12 to 2.16 Å, 1 Lu at 2.35 Å and 1 O at 2.36 Å", "spin_on_each_atom": {"HSE06": 0.64, "DD-PBE0": 0.618, "r²SCAN": 0.548, "PBEsol": 0.451}, "spin_in_its_sphere_in_HSE06": {"s": 0.011, "p": 0.534}, "isotropic_a_MHz": {"HSE06": -25.4, "DD-PBE0": -23.1, "r²SCAN": -38.0, "PBEsol": -12.8}, "core's_part_of_a_in_HSE06_MHz": 42.7, "axial_b_MHz": {"HSE06": -49.8, "DD-PBE0": -48.2, "r²SCAN": -42.9, "PBEsol": -34.1}, "principal_values_in_HSE06_MHz": [-125, 24.8, 24.0], "axis_of_b_in_HSE06": "0.84 -0.50 0.18", "quadrupole_coupling_eQVzz/h_MHz": {"HSE06": -10.8, "DD-PBE0": -10.4, "r²SCAN": -8.81, "PBEsol": -6.65}, "η_in_HSE06": 0.1}, {"nucleus": "¹⁷O", "count": 1, "place_Å": "-4.26 1.66 -0.66", "from_the_nearest_atom_with_the_most_spin_Å": 4.41, "neighbours": "3 Hf at 2.13 to 2.27 Å and 1 O at 2.35 Å", "spin_on_each_atom": {"HSE06": 0.551, "DD-PBE0": 0.536, "r²SCAN": 0.483, "PBEsol": 0.417}, "spin_in_its_sphere_in_HSE06": {"s": 0.011, "p": 0.467}, "isotropic_a_MHz": {"HSE06": -26.7, "DD-PBE0": -24.4, "r²SCAN": -36.4, "PBEsol": -14.2}, "core's_part_of_a_in_HSE06_MHz": 37.7, "axial_b_MHz": {"HSE06": -43.3, "DD-PBE0": -42.0, "r²SCAN": -37.6, "PBEsol": -30.8}, "principal_values_in_HSE06_MHz": [-113, 17.6, 15.7], "axis_of_b_in_HSE06": "0.85 -0.47 -0.25", "quadrupole_coupling_eQVzz/h_MHz": {"HSE06": -8.36, "DD-PBE0": -8.05, "r²SCAN": -6.78, "PBEsol": -5.18}, "η_in_HSE06": 0.06}, {"nucleus": "¹⁷O", "count": 1, "place_Å": "-1.98 1.10 -0.77", "from_the_nearest_atom_with_the_most_spin_Å": 2.96, "neighbours": "2 Hf at 2.02 to 2.13 Å and 1 Lu at 2.39 Å", "spin_on_each_atom": {"HSE06": 0.397, "DD-PBE0": 0.399, "r²SCAN": 0.385, "PBEsol": 0.355}, "spin_in_its_sphere_in_HSE06": {"s": 0.008, "p": 0.341}, "isotropic_a_MHz": {"HSE06": -21.1, "DD-PBE0": -19.1, "r²SCAN": -28.7, "PBEsol": -11.4}, "core's_part_of_a_in_HSE06_MHz": 27.5, "axial_b_MHz": {"HSE06": -31.6, "DD-PBE0": -31.6, "r²SCAN": -30.2, "PBEsol": -26.3}, "principal_values_in_HSE06_MHz": [-84.4, 11.3, 9.72], "axis_of_b_in_HSE06": "0.99 0.07 -0.11", "quadrupole_coupling_eQVzz/h_MHz": {"HSE06": -6.64, "DD-PBE0": -6.63, "r²SCAN": -6.13, "PBEsol": -5.28}, "η_in_HSE06": 0.42}, {"nucleus": "¹⁷O", "count": 1, "place_Å": "-3.01 1.70 1.85", "from_the_nearest_atom_with_the_most_spin_Å": 2.36, "neighbours": "3 Hf at 2.05 to 2.29 Å", "spin_on_each_atom": {"HSE06": 0.29, "DD-PBE0": 0.3, "r²SCAN": 0.306, "PBEsol": 0.297}, "spin_in_its_sphere_in_HSE06": {"s": 0.007, "p": 0.254}, "isotropic_a_MHz": {"HSE06": -19.6, "DD-PBE0": -18.2, "r²SCAN": -25.3, "PBEsol": -11.4}, "core's_part_of_a_in_HSE06_MHz": 20.5, "axial_b_MHz": {"HSE06": -23.8, "DD-PBE0": -24.4, "r²SCAN": -24.6, "PBEsol": -22.5}, "principal_values_in_HSE06_MHz": [-67.2, 4.71, 3.74], "axis_of_b_in_HSE06": "0.99 0.08 0.11", "quadrupole_coupling_eQVzz/h_MHz": {"HSE06": -4.96, "DD-PBE0": -5.07, "r²SCAN": -4.89, "PBEsol": -4.39}, "η_in_HSE06": 0.45}, {"nucleus": "¹⁷⁷Hf", "count": 1, "place_Å": "-2.59 2.85 0.05", "from_the_nearest_atom_with_the_most_spin_Å": 3.13, "neighbours": "7 O at 2.02 to 2.18 Å", "spin_on_each_atom": {"HSE06": -0.025, "DD-PBE0": -0.023, "r²SCAN": -0.021, "PBEsol": -0.015}, "spin_in_its_sphere_in_HSE06": {"s": -0.001, "p": -0.001, "d": -0.024}, "isotropic_a_MHz": {"HSE06": -14.3, "DD-PBE0": -13.7, "r²SCAN": -13.3, "PBEsol": -10.9}, "axial_b_MHz": {"HSE06": 0.38, "DD-PBE0": 0.38, "r²SCAN": 0.34, "PBEsol": 0.28}, "principal_values_in_HSE06_MHz": [-15.0, -14.4, -13.6]}, {"nucleus": "¹⁷O", "count": 1, "place_Å": "1.96 1.68 1.82", "from_the_nearest_atom_with_the_most_spin_Å": 2.73, "neighbours": "3 Hf at 2.07 to 2.17 Å", "spin_on_each_atom": {"HSE06": 0.045, "DD-PBE0": 0.048, "r²SCAN": 0.063, "PBEsol": 0.072}, "spin_in_its_sphere_in_HSE06": {"s": 0.001, "p": 0.041}, "isotropic_a_MHz": {"HSE06": -3.48, "DD-PBE0": -3.29, "r²SCAN": -5.04, "PBEsol": -2.36}, "core's_part_of_a_in_HSE06_MHz": 3.34, "axial_b_MHz": {"HSE06": -4.01, "DD-PBE0": -4.21, "r²SCAN": -5.31, "PBEsol": -5.67}, "principal_values_in_HSE06_MHz": [-11.5, 0.58, 0.48], "axis_of_b_in_HSE06": "0.89 0.45 0.12", "quadrupole_coupling_eQVzz/h_MHz": {"HSE06": 0.95, "DD-PBE0": 0.9, "r²SCAN": 0.79, "PBEsol": 0.77}, "η_in_HSE06": 0.66}, {"nucleus": "¹⁷⁷Hf", "count": 1, "place_Å": "-2.34 -0.07 2.63", "from_the_nearest_atom_with_the_most_spin_Å": 2.16, "neighbours": "7 O at 2.05 to 2.21 Å", "spin_on_each_atom": {"HSE06": -0.018, "DD-PBE0": -0.018, "r²SCAN": -0.016, "PBEsol": -0.011}, "spin_in_its_sphere_in_HSE06": {"s": -0.001, "p": -0.001, "d": -0.018}, "isotropic_a_MHz": {"HSE06": -10.7, "DD-PBE0": -10.3, "r²SCAN": -9.9, "PBEsol": -7.83}, "axial_b_MHz": {"HSE06": 0.36, "DD-PBE0": 0.35, "r²SCAN": 0.31, "PBEsol": 0.25}, "principal_values_in_HSE06_MHz": [-11.4, -10.7, -9.99]}], "agreement_between_methods": {"about": "Each is against HSE06. The overlap is 1 − Σ|s − s′|/Σ(|s| + |s′|) over all atoms, and is 1 where their spins are the same. The counts and the mean are over the shells above that have a principal value of 5 MHz or more in HSE06, and the mean is of the changes' sizes, in the principal value whose axis lies nearest to that of HSE06's largest. DD-PBE0 has nearly HSE06's share of exact exchange in this host, so their agreement is little test.", "DD-PBE0": {"overlap_of_the_atoms'_spins": 0.98, "shells_with_the_same_sign_of_a": "8 of 8", "same_strongest_shell": true, "mean_change_in_the_largest_principal_value_percent": 3}, "r²SCAN": {"overlap_of_the_atoms'_spins": 0.92, "shells_with_the_same_sign_of_a": "8 of 8", "same_strongest_shell": true, "mean_change_in_the_largest_principal_value_percent": 10}, "PBEsol": {"overlap_of_the_atoms'_spins": 0.83, "shells_with_the_same_sign_of_a": "8 of 8", "same_strongest_shell": true, "mean_change_in_the_largest_principal_value_percent": 24}}, "host_crystal": {"space_group": "Pca2_1", "primitive_cell_Å": ["0.0000 5.0301 0.0000", "0.0000 0.0000 5.0588", "5.2461 0.0000 0.0000"], "supercell_matrix": [[-2, 1, -1], [1, -2, -1], [-1, -2, 1]], "nearest_image_Å": 12.4}, "run_times": ["a rough start in PBEsol or PBEsol+U, an HSE06 relaxation, and the couplings in HSE06 and then in the three other methods, in VASP (144 atoms): 9,386 s on 16 vCPUs (AMD EPYC)."]}